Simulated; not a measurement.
{"formula": "Dy3CoGaSe7", "space_group": "P6_3", "property": "magnetic ground state among collinear orders", "method": {"name": "r²SCAN", "program": "our DFT code", "known_error": "On insulators without a U in our tests, it told rightly whether a magnet has a net moment or is an antiferromagnet in 124 of 135, missed measured ordered moments by 0.4 μB on average, and gave an order to 9 of 22 that really have none. Its competing phases and elements may have used any of our builds. Put on one zero, their energies agreed within 0.13 meV per atom in nine of ten, but about one magnetic run in fifty ended in another state."}, "notes": ["The moments are spins alone, and a site's is that within a sphere whose radius is about 0.4 of its atom's shortest bond.", "Dy is calculated as trivalent, with its 4f electrons held in the core, so their moment and levels are left out. Its PAW file is pslibrary's, regenerated with an added f projector that was set by agreement with VASP."], "caution": "Some of these results are doubtful; see the notes after them.", "structure": {"cell": {"a": 10.004, "c": 6.445}, "sites": [["Dy", "6c", 0.1577, 0.3764, 0], ["Co", "2a", 0, 0, 0.331], ["Ga", "2b", "1/3", "2/3", 0.4226], ["Se", "2b", "1/3", "2/3", 0.7919], ["Se", "6c", 0.085, 0.5651, 0.2653], ["Se", "6c", 0.1053, 0.2383, 0.5927]], "relaxed_in": "r²SCAN", "starting_structure": "a calculated one from the Materials Project"}, "values": {"magnetic_order_without_4f_moments": "antiferromagnetic", "kind_of_order_is_decided_in_this_method": true, "net_moment_without_4f_moments_μB_per_formula_unit": 0.0, "site_moments_without_4f_moments_μB": {"Co": [2.38, -2.38]}, "list_of_orders": [{"order": "spins opposed in none of the Co–Co pairs at 3.22 Å and 2/3 at 10.00 Å", "energy_meV_per_magnetic_atom": -12.0}, {"order": "the ground state's order (spins opposed in all of the Co–Co pairs at 3.22 Å and 2/3 at 10.00 Å)", "energy_meV_per_magnetic_atom": -11.1}, {"order": "spins opposed in half of the Co–Co pairs at 3.22 Å and none at 10.00 Å", "energy_meV_per_magnetic_atom": -0.2}, {"order": "parallel spins", "energy_meV_per_magnetic_atom": 0}]}, "ground_state": {"method": "r²SCAN", "program": "our DFT code", "energy_above_hull_meV_per_atom": 42}, "notes_on_the_results": {"notes": ["By their coarse meshes of k-points, the list's energies can be several meV off.", "Spins are opposed in all of the Co–Co pairs at 3.22 Å. The spins form alternating (102) layers, 3.0 Å apart.", "This is the lowest state found from 17 collinear starts. The list's distances and energies, per Co, are from rougher runs with fewer k-points, on one structure close to the final one. With the two compared states relaxed and with the full k-points, this state lies 6.5 meV per Co below parallel spins. The order that is lowest in the list ends 10.9 meV per Co above this one. It seems to lack the change of structure that this one has. So that difference may be no coupling of the spins, and the pattern of the opposed spins is in doubt. The list leaves out further states, from +9.5 up.", "Parallel spins gain 199 meV per Co over the state to which they first led, and 6.2 over their best final run, when they are relaxed from this order's own structure. The comparison of the orders is with that state.", "In its magnetic order, a distortion shifts atoms by up to 0.06 Å, which is averaged out in the structure that is given. Before that averaging, Co has 6 Se at 2.57 to 2.70 Å.", "Without a U, the gap in r²SCAN of a compound with moments on an open d shell can be several times too narrow."]}}